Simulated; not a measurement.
{"formula": "LaRu4As12", "space_group": "Im-3", "property": "orbital make-up of the electronic states", "method": {"name": "r²SCAN, with Löwdin's projections of the states", "program": "our DFT code", "known_error": "In our tests on 61 crystals, our DFT code and VASP agreed within 0.05 eV on a centre and 1 point on a share nine times in ten, but another choice of orbitals often changes a share by 10 to 60% of itself, and typically moves a centre by 0.1 eV, or by 0.3 for an early metal's d and 0.7 for a metal's p."}, "notes": ["Our DFT code projects the states on free atoms' orbitals, made orthogonal by Löwdin's method, and our own script averages over energy, so counts and shares are approximate.", "A shell's centre is the mean energy of the middle 80% of its filled states, over all its element's atoms, and its marks are the means around their 10% and 90% points. Its count includes its share of the bonds, so a formally empty shell has one too.", "Energies are from the Fermi level, and states are counted down to −12 eV, or −17 for La 5d, As 4s and As 4p. A shell may have gaps between its marks, so its centre is a mean and needn't be a level. Weight in a distant band can pull a mark far out, and the centre too.", "Densities of states are of both spins, and are converged to about 5%, except beside narrow peaks and in dips. Those at the Fermi level are averaged over about 0.1 eV, so beside a steep edge they take in its tail.", "The rest of the states lies in shells that aren't named, such as most elements' outer s, or in no orbital, as between the atoms. Most metals' empty p shells aren't projected on, so their neighbours' counts and shares take in part of that weight.", "The d shell of La is wide enough to take in part of the neighbours' states, so its weight in the filled states and at the Fermi level can be too high.", "The f shell of La is empty in the free atom, so its count is mixed in from other states, and its weight in the filled states and at the Fermi level depends much on the projection."], "structure": {"cell": {"a": 8.545}, "sites": [["La", "2a", 0, 0, 0], ["Ru", "8c", 0.25, 0.25, 0.25], ["As", "24g", 0, 0.15, 0.3502]], "relaxed_in": "r²SCAN", "starting_structure": "a calculated one from the Open Quantum Materials Database"}, "values": {"filled_shells": {"La 5d": {"electrons_per_atom": 2.0, "centre_eV": null, "lower_mark_eV": null, "upper_mark_eV": -0.6}, "La 4f": {"electrons_per_atom": 0.3, "centre_eV": -1.4, "lower_mark_eV": -5.0, "upper_mark_eV": -0.2}, "Ru 4d": {"electrons_per_atom": 7.4, "centre_eV": -2.04, "lower_mark_eV": -5.0, "upper_mark_eV": -0.5}, "As 4s": {"electrons_per_atom": 1.6, "centre_eV": -10.73, "lower_mark_eV": -13.2, "upper_mark_eV": -6.0}, "As 4p": {"electrons_per_atom": 3.3, "centre_eV": -3.2, "lower_mark_eV": -7.3, "upper_mark_eV": -0.7}}, "states_at_the_fermi_level_per_eV_per_atom": 0.4, "mean_states_per_eV_per_atom_in_ranges_from_the_fermi_level": {"−1.5 to 0 eV": 0.94, "−0.3 to 0 eV": 0.51, "0 to 0.3 eV": 0.16, "0 to 1.5 eV": 0.09}, "shares_at_the_fermi_level_percent": {"As 4p": 64, "Ru 4d": 24, "La 4f": 3, "As 4s": 2, "La 5d": 2, "the rest": 5}, "states_at_the_fermi_level_per_eV_per_atom_of_its_element": {"La 5d": 0.12, "La 4f": 0.21, "Ru 4d": 0.41, "As 4s": 0.011, "As 4p": 0.36}}, "ground_state": {"method": "r²SCAN", "program": "our DFT code", "energy_above_hull_meV_per_atom": 0, "magnetic_order": "none"}, "notes_on_the_results": {"notes": ["Part of La 5d lies far down, among the s bands, which pull its lower mark down to −10.7 eV, and can pull its centre too, which comes out at −3.53 eV, so neither is given as a value.", "Within 1.5 eV of the Fermi level the density of states, per eV and atom and averaged over about 0.1 eV, is highest (1.31) at −1.05 eV. It stays above half of that from −2.43 to −0.23 eV. Unaveraged, it is under 0.002, as in a gap or a very light band, from about +0.97 to +1.27 eV."]}, "run_times": {"this_property": ["Our DFT code, r²SCAN single point with density of states (17 atoms, 6×6×6 k-mesh, 11×11×11 k-mesh for the density of states): 23 s on 16 vCPUs (AMD EPYC)."]}}